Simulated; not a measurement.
{"formula": "Au3F8", "space_group": "P2_1/c", "property": "infrared spectrum", "method": {"name": "r²SCAN+rVV10, from the harmonic vibrations at Γ and the Born charges, with those charges from Berry phases, and with the electronic permittivity in HSE06", "program": "dft", "known_error": "In our tests of r²SCAN on 200 measured infrared and Raman lines of 41 crystals, half of the frequencies were within 1.6% and nine in ten within 7%, soft ones worst, but no intensity was compared with a measurement; none of those tests was on a magnet."}, "notes": ["In our tests HSE06's electronic permittivity was 5% below the measured one in MnO, and 7 to 25% below PBEsol+U's in four oxides.", "By symmetry, the optical modes are 15Ag + 15Bg, seen in Raman spectra alone; and 17Au + 16Bu, seen in infrared spectra alone.", "Only a few kinds of bond are examined in naming a mode's motion, so it may also stretch others.", "The lines are at their harmonic, transverse frequencies. Stability away from Γ wasn't calculated. Intensities are areas, averaged over directions and for a mole of the formula as it's written. A relative one has the largest as 100, and is null where symmetry forbids the line. Brackets give the direction of the field that is absorbed. Only the main shares of the kinetic energy are given.", "The values leave out spin–orbit coupling.", "The remaining notes are on the crystal's structure and ground state.", "Without a U, the gap in r²SCAN+rVV10 of a compound with moments on an open d shell can be several times too narrow.", "r²SCAN+rVV10 can choose the wrong magnetic order, or give one to a crystal that really has none."], "caution": "Some of these results are doubtful; see the notes after them.", "values": {"infrared_active_lines": 33, "strongest_line_cm-1": 581, "its_intensity_km_per_mol": 511, "total_intensity_km_per_mol": 1821, "highest_polar_longitudinal_frequency_cm-1": 635, "lines": [{"frequency_cm-1": 38, "symmetry": "Ag", "relative_intensity": null, "raman_active": true, "kinetic_energy": "Au 72%, F 28%"}, {"frequency_cm-1": 42, "symmetry": "Au (∥ b)", "relative_intensity": 0, "raman_active": false, "kinetic_energy": "Au 72%, F 28%"}, {"frequency_cm-1": 50, "symmetry": "Au (∥ b)", "relative_intensity": 0, "raman_active": false, "kinetic_energy": "Au 77%, F 23%"}, {"frequency_cm-1": 52, "symmetry": "Ag", "relative_intensity": null, "raman_active": true, "kinetic_energy": "Au 73%, F 27%"}, {"frequency_cm-1": 63, "symmetry": "Bg", "relative_intensity": null, "raman_active": true, "kinetic_energy": "Au 72%, F 28%"}, {"frequency_cm-1": 64, "symmetry": "Bu (⊥ b)", "relative_intensity": 0, "raman_active": false, "kinetic_energy": "Au 85%"}, {"frequency_cm-1": 65, "symmetry": "Bg", "relative_intensity": null, "raman_active": true, "kinetic_energy": "Au 70%, F 30%"}, {"frequency_cm-1": 70, "symmetry": "Ag", "relative_intensity": null, "raman_active": true, "kinetic_energy": "Au 68%, F 32%"}, {"frequency_cm-1": 75, "symmetry": "Au (∥ b)", "relative_intensity": 2, "raman_active": false, "kinetic_energy": "Au 62%, F 38%"}, {"frequency_cm-1": 82, "symmetry": "Bu (⊥ b)", "relative_intensity": 2, "raman_active": false, "kinetic_energy": "Au 78%, F 22%"}, {"frequency_cm-1": 87, "symmetry": "Au (∥ b)", "relative_intensity": 0, "raman_active": false, "kinetic_energy": "Au 90%"}, {"frequency_cm-1": 90, "symmetry": "Bu (⊥ b)", "relative_intensity": 2, "raman_active": false, "kinetic_energy": "F 50%, Au 50%"}, {"frequency_cm-1": 93, "symmetry": "Bg", "relative_intensity": null, "raman_active": true, "kinetic_energy": "Au 82%, F 18%"}, {"frequency_cm-1": 98, "symmetry": "Au (∥ b)", "relative_intensity": 0, "raman_active": false, "kinetic_energy": "F 51%, Au 49%"}, {"frequency_cm-1": 107, "symmetry": "Bu (⊥ b)", "relative_intensity": 0, "raman_active": false, "kinetic_energy": "Au 84%, F 16%"}, {"frequency_cm-1": 122, "symmetry": "Au (∥ b)", "relative_intensity": 1, "raman_active": false, "kinetic_energy": "F 69%, Au 31%"}, {"frequency_cm-1": 124, "symmetry": "Ag", "relative_intensity": null, "raman_active": true, "kinetic_energy": "F 92%"}, {"frequency_cm-1": 129, "symmetry": "Bg", "relative_intensity": null, "raman_active": true, "kinetic_energy": "F 97%"}, {"frequency_cm-1": 143, "symmetry": "Bu (⊥ b)", "relative_intensity": 0, "raman_active": false, "kinetic_energy": "F 70%, Au 30%"}, {"frequency_cm-1": 152, "symmetry": "Bu (⊥ b)", "relative_intensity": 0, "raman_active": false, "kinetic_energy": "F 93%"}, {"frequency_cm-1": 153, "symmetry": "Bg", "relative_intensity": null, "raman_active": true, "kinetic_energy": "F 91%"}, {"frequency_cm-1": 155, "symmetry": "Au (∥ b)", "relative_intensity": 2, "raman_active": false, "kinetic_energy": "F 64%, Au 36%"}, {"frequency_cm-1": 161, "symmetry": "Ag", "relative_intensity": null, "raman_active": true, "kinetic_energy": "F 87%"}, {"frequency_cm-1": 182, "symmetry": "Ag", "relative_intensity": null, "raman_active": true, "kinetic_energy": "F 90%"}, {"frequency_cm-1": 198, "symmetry": "Bu (⊥ b)", "relative_intensity": 9, "raman_active": false, "kinetic_energy": "F 72%, Au 28%"}, {"frequency_cm-1": 200, "symmetry": "Bg", "relative_intensity": null, "raman_active": true, "kinetic_energy": "F 94%"}, {"frequency_cm-1": 208, "symmetry": "Au (∥ b)", "relative_intensity": 0, "raman_active": false, "kinetic_energy": "F 78%, Au 22%"}, {"frequency_cm-1": 208, "symmetry": "Bg", "relative_intensity": null, "raman_active": true, "kinetic_energy": "F 92%"}, {"frequency_cm-1": 221, "symmetry": "Au (∥ b)", "relative_intensity": 0, "raman_active": false, "kinetic_energy": "F 96%"}, {"frequency_cm-1": 223, "symmetry": "Ag", "relative_intensity": null, "raman_active": true, "kinetic_energy": "F 95%"}, {"frequency_cm-1": 229, "symmetry": "Bu (⊥ b)", "relative_intensity": 2, "raman_active": false, "kinetic_energy": "F 95%"}, {"frequency_cm-1": 231, "symmetry": "Bg", "relative_intensity": null, "raman_active": true, "kinetic_energy": "F 93%"}, {"frequency_cm-1": 235, "symmetry": "Bu (⊥ b)", "relative_intensity": 5, "raman_active": false, "kinetic_energy": "F 91%"}, {"frequency_cm-1": 235, "symmetry": "Au (∥ b)", "relative_intensity": 2, "raman_active": false, "kinetic_energy": "F 87%"}, {"frequency_cm-1": 238, "symmetry": "Ag", "relative_intensity": null, "raman_active": true, "kinetic_energy": "F 95%"}, {"frequency_cm-1": 243, "symmetry": "Bu (⊥ b)", "relative_intensity": 1, "raman_active": false, "kinetic_energy": "F 94%"}, {"frequency_cm-1": 258, "symmetry": "Au (∥ b)", "relative_intensity": 2, "raman_active": false, "kinetic_energy": "F 94%"}, {"frequency_cm-1": 261, "symmetry": "Ag", "relative_intensity": null, "raman_active": true, "kinetic_energy": "F 95%"}, {"frequency_cm-1": 276, "symmetry": "Bg", "relative_intensity": null, "raman_active": true, "kinetic_energy": "F 98%"}, {"frequency_cm-1": 286, "symmetry": "Ag", "relative_intensity": null, "raman_active": true, "kinetic_energy": "F 96%"}, {"frequency_cm-1": 293, "symmetry": "Bg", "relative_intensity": null, "raman_active": true, "kinetic_energy": "F 96%", "motion": "stretches Au–F"}, {"frequency_cm-1": 333, "symmetry": "Bg", "relative_intensity": null, "raman_active": true, "kinetic_energy": "F 97%"}, {"frequency_cm-1": 344, "symmetry": "Ag", "relative_intensity": null, "raman_active": true, "kinetic_energy": "F 94%", "motion": "stretches Au–F"}, {"frequency_cm-1": 352, "symmetry": "Au (∥ b)", "relative_intensity": 10, "raman_active": false, "kinetic_energy": "F 90%", "motion": "stretches Au–F"}, {"frequency_cm-1": 354, "symmetry": "Bu (⊥ b)", "relative_intensity": 13, "raman_active": false, "kinetic_energy": "F 88%", "motion": "stretches Au–F"}, {"frequency_cm-1": 368, "symmetry": "Bu (⊥ b)", "relative_intensity": 4, "raman_active": false, "kinetic_energy": "F 86%", "motion": "stretches Au–F"}, {"frequency_cm-1": 374, "symmetry": "Au (∥ b)", "relative_intensity": 0, "raman_active": false, "kinetic_energy": "F 85%, Au 15%", "motion": "stretches Au–F"}, {"frequency_cm-1": 490, "symmetry": "Ag", "relative_intensity": null, "raman_active": true, "kinetic_energy": "F 95%", "motion": "stretches Au–F"}, {"frequency_cm-1": 509, "symmetry": "Bg", "relative_intensity": null, "raman_active": true, "kinetic_energy": "F 92%", "motion": "stretches Au–F"}, {"frequency_cm-1": 516, "symmetry": "Au (∥ b)", "relative_intensity": 49, "raman_active": false, "kinetic_energy": "F 97%", "motion": "stretches Au–F"}, {"frequency_cm-1": 520, "symmetry": "Bu (⊥ b)", "relative_intensity": 18, "raman_active": false, "kinetic_energy": "F 97%", "motion": "stretches Au–F"}, {"frequency_cm-1": 524, "symmetry": "Bg", "relative_intensity": null, "raman_active": true, "kinetic_energy": "F 99%", "motion": "stretches Au–F"}, {"frequency_cm-1": 528, "symmetry": "Ag", "relative_intensity": null, "raman_active": true, "kinetic_energy": "F 96%", "motion": "stretches Au–F"}, {"frequency_cm-1": 532, "symmetry": "Bu (⊥ b)", "relative_intensity": 29, "raman_active": false, "kinetic_energy": "F 94%", "motion": "stretches Au–F"}, {"frequency_cm-1": 535, "symmetry": "Au (∥ b)", "relative_intensity": 4, "raman_active": false, "kinetic_energy": "F 94%", "motion": "stretches Au–F"}, {"frequency_cm-1": 579, "symmetry": "Bu (⊥ b)", "relative_intensity": 84, "raman_active": false, "kinetic_energy": "F 88%", "motion": "stretches Au–F"}, {"frequency_cm-1": 581, "symmetry": "Au (∥ b)", "relative_intensity": 100, "raman_active": false, "kinetic_energy": "F 87%", "motion": "stretches Au–F"}, {"frequency_cm-1": 582, "symmetry": "Ag", "relative_intensity": null, "raman_active": true, "kinetic_energy": "F 87%", "motion": "stretches Au–F"}, {"frequency_cm-1": 587, "symmetry": "Bg", "relative_intensity": null, "raman_active": true, "kinetic_energy": "F 90%", "motion": "stretches Au–F"}, {"frequency_cm-1": 588, "symmetry": "Ag", "relative_intensity": null, "raman_active": true, "kinetic_energy": "F 88%", "motion": "stretches Au–F"}, {"frequency_cm-1": 598, "symmetry": "Au (∥ b)", "relative_intensity": 8, "raman_active": false, "kinetic_energy": "F 90%", "motion": "stretches Au–F"}, {"frequency_cm-1": 600, "symmetry": "Bu (⊥ b)", "relative_intensity": 5, "raman_active": false, "kinetic_energy": "F 88%", "motion": "stretches Au–F"}, {"frequency_cm-1": 618, "symmetry": "Bg", "relative_intensity": null, "raman_active": true, "kinetic_energy": "F 85%", "motion": "stretches Au–F"}]}, "structure": {"cell": {"a": 5.117, "b": 10.645, "c": 7.63, "beta": 132.19}, "sites": [["Au", "2a", 0, 0, 0], ["Au", "4e", 0.1346, 0.1805, 0.4523], ["F", "4e", 0.0545, 0.6553, 0.7052], ["F", "4e", 0.1832, 0.5976, 0.3599], ["F", "4e", 0.3384, 0.0223, 0.6067], ["F", "4e", 0.4178, 0.2306, 0.2468]], "relaxed_in": "r²SCAN+rVV10", "starting_structure": "a measured one from the Crystallography Open Database"}, "ground_state": {"method": "r²SCAN+rVV10", "program": "dft", "energy_above_hull_meV_per_atom": 0, "magnetic_order": "ferromagnetic", "kind_of_order_is_decided_in_this_method": false}, "notes_on_the_results": {"notes": ["The second strongest line, at 579 cm⁻¹, is 84% as strong as the strongest, so a small error could make them change places.", "The Born charges, as means over directions and each element's atoms, are 2.42 for Au and −0.91 for F. A line's dipole needn't follow from the mean Born charges, since their principal values run from 1.09 to 3.18 for Au and from −1.95 to −0.31 for F.", "The remaining notes are on the crystal's structure and ground state.", "The magnetic order is undecided, since the lowest states are too close to rank with confidence.", "The gap depends on the order: in r²SCAN+rVV10 and on the same k-points, another state, with opposed spins and no net moment, has a gap that is 0.07 eV wider."]}, "run_times": {"this_property": ["r²SCAN+rVV10 finite-difference Γ-point phonons with their ground state (22 atoms, 72 k-points, spin-polarised): 23 min on 16 vCPUs (AMD EPYC).", "r²SCAN+rVV10 single point with Berry-phase polarisation, 34 runs (22 atoms, 224 k-points, spin-polarised): 2.9 to 6.8 min each on 16 vCPUs (AMD EPYC), summing to 2.9 h.", "HSE06 single point (22 atoms, 24 k-points, spin-polarised): 70 s on 16 vCPUs (AMD EPYC).", "HSE06 DFPT permittivity and Born charges with their ground state (22 atoms, 24 k-points, spin-polarised): 20 min on 32 vCPUs (AMD EPYC).", "Together these used 63 vCPU-hours."]}}